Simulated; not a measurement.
{"formula": "Sc2Se3", "space_group": "Immm", "property": "lattice thermal conductivity", "of": {"temperature_K": 300}, "method": {"name": "the phonons' Boltzmann equation with three-phonon, four-phonon and isotope scattering, and wave-like tunnelling between branches, on forces from r²SCAN", "program": "The DFT code, phono3py 4.13 and FourPhonon 1.3, with our own scripts for the force constants", "known_error": "In our test of r²SCAN near 300 K on 44 crystals that are bonded in three dimensions, it lay typically 13% above single crystals' measured values and 50% above polycrystals', and one in ten was off by a factor of 2."}, "notes": ["The conductivity is a mean over directions, for the perfect lattice as it is at 0 K, whether or not that survives to this temperature.", "The force constants were fitted to the forces in 138 randomly displaced supercells, with Born charges found by perturbation theory with r²SCAN.", "The strongest bonds set the cubic forces' share, which says little of a loosely held atom.", "The carriers' medians are weighted by the heat that each mode carries, and that of the free path needn't be the product of the other two. These medians follow whichever modes still carry the heat, so more scattering can raise them.", "The carriers' speed along a direction is only its part that way, and the figures that name no direction are of the mean.", "Branches are counted from the lowest at each wavevector.", "The phonons' mesh has 2,470 wavevectors, and a listed mode's share of the heat is that of all its equivalent wavevectors together. The modes nearest Γ also stand for the longer waves that the mesh misses, so their shares, and those of the lowest frequencies, depend on the mesh.", "Tunnelling between branches is in the conductivity, and is left out of the shares of the heat and of the medians.", "An element's sites are numbered in the order in which the structure lists them.", "Wavevectors q are in the reciprocal axes of the conventional cell."], "caution": "The crystal's structure or ground state is in some doubt; see the notes after the results.", "structure": {"cell": {"a": 3.825, "b": 5.39, "c": 11.889}, "sites": [["Sc", "4i", 0, 0, 0.161], ["Se", "2b", 0, 0.5, 0.5], ["Se", "4j", 0.5, 0, 0.3193]], "relaxed_in": "r²SCAN", "starting_structure": "a calculated one from the Materials Project"}, "values": {"conductivity_W_per_m_K": 7.4, "conductivity_by_axis_W_per_m_K": {"a": 9.5, "b": 7.8, "c": 4.8}, "isotopically_pure_conductivity_W_per_m_K": 7.5, "conductivity_in_100_nm_grains_W_per_m_K": 4.4, "conductivity_by_axis_within_one_100_nm_grain_W_per_m_K": {"a": 5.6, "b": 5.4, "c": 2.3}, "frequency_below_which_heat_is_carried_in_100_nm_grains_cm-1": {"50%": 86, "90%": 176}, "percent_of_heat_by_the_lowest_three_branches_in_100_nm_grains": 58, "lattice_thermal_diffusivity_mm2_per_s": 4.6, "isochoric_heat_capacity_MJ_per_m3_K": 1.6, "heat_carriers": {"median_free_path_nm": 37, "median_speed_km_per_s": 2.5, "median_lifetime_ps": 15, "percent_of_heat_capacity_that_carries_half_the_heat": 1.6}, "heat_carriers_along_the_best_direction": {"median_speed_km_per_s": 2.1, "median_lifetime_ps": 14, "percent_of_heat_capacity_that_carries_half_the_heat": 0.9}, "heat_carriers_along_the_worst_direction": {"median_speed_km_per_s": 1.9, "median_lifetime_ps": 36, "percent_of_heat_capacity_that_carries_half_the_heat": 0.22}, "frequency_below_which_heat_is_carried_cm-1": {"50%": 52, "90%": 150}, "percent_of_heat_by_frequency_cm-1": {"0 to 20": 17, "20 to 40": 23, "40 to 60": 15, "60 to 80": 10, "80 to 100": 10, "100 to 120": 7, "120 to 140": 6, "140 to 160": 4, "160 to 180": 3, "180 to 200": 1, "over 200": 5}, "percent_of_heat_by_branch": {"1": 27, "2": 25, "3": 21, "4": 5, "5": 4, "6": 4, "7 to 15": 13}, "modes_that_carry_the_most_heat": [{"branch": 1, "at": "q = (1/19, 0, 0)", "equivalent_wavevectors": 2, "frequency_cm-1": 12, "speed_km_per_s": 2.7, "lifetime_ps": 910, "percent_of_heat": 4.1}, {"branch": 2, "at": "q = (0, 1/13, 0)", "equivalent_wavevectors": 2, "frequency_cm-1": 13, "speed_km_per_s": 2.6, "lifetime_ps": 740, "percent_of_heat": 3.4}, {"branch": 2, "at": "q = (1/19, 0, 1/5)", "equivalent_wavevectors": 4, "frequency_cm-1": 19, "speed_km_per_s": 2.6, "lifetime_ps": 330, "percent_of_heat": 2.9}, {"branch": 3, "at": "q = (0, 0, 1/5)", "equivalent_wavevectors": 2, "frequency_cm-1": 22, "speed_km_per_s": 3.8, "lifetime_ps": 200, "percent_of_heat": 2.4}, {"branch": 1, "at": "q = (1/19, 1/13, 1/5)", "equivalent_wavevectors": 8, "frequency_cm-1": 22, "speed_km_per_s": 2.5, "lifetime_ps": 160, "percent_of_heat": 2.1}, {"branch": 1, "at": "q = (1/19, 0, 1/5)", "equivalent_wavevectors": 4, "frequency_cm-1": 17, "speed_km_per_s": 2.4, "lifetime_ps": 280, "percent_of_heat": 1.9}, {"branch": 3, "at": "q = (1/19, 0, 0)", "equivalent_wavevectors": 2, "frequency_cm-1": 25, "speed_km_per_s": 5.3, "lifetime_ps": 110, "percent_of_heat": 1.9}, {"branch": 1, "at": "q = (0, 0, 1/5)", "equivalent_wavevectors": 2, "frequency_cm-1": 12, "speed_km_per_s": 2.2, "lifetime_ps": 490, "percent_of_heat": 1.8}], "heat_capacity_weighted_anharmonic_linewidth_percent_of_frequency": 1.7, "cubic_forces_at_classical_thermal_displacements_percent_of_harmonic": 18, "four_phonon_percent_of_heat_carrying_phonons_scattering": 9, "tunnelling_percent_of_conductivity": 2}, "ground_state": {"method": "r²SCAN", "program": "dft", "energy_above_hull_meV_per_atom": 27, "magnetic_order": "none"}, "notes_on_the_results": {"notes": ["The conductivity would be 11% higher without four-phonon scattering, and 1% higher in the relaxation-time approximation.", "Our own correction for the longest sound waves, which phono3py's mesh samples poorly, gives 11% of the conductivity.", "The grains' walls are taken to scatter every phonon. The conductivity in grains includes 0.15 W/(m K) of tunnelling, which was calculated again with the walls' scattering added to the modes' widths. The values by axis within one grain include tunnelling.", "By the fitted force constants, the lowest optical mode at Γ is 77 cm⁻¹, moving the atoms mostly along b, with 88% of its kinetic energy on Se (76% on Se1 and 13% on Se2) and 12% on Sc; and the lowest mode of the waves that double the cell, at q = (0, 1/2, 1/2), is 43 cm⁻¹, with 85% of its kinetic energy on Se (54% on Se1 and 32% on Se2) and 15% on Sc. A mode can be low because its atoms are heavy, so these shares needn't show which atom is held most loosely.", "A separate calculation of its harmonic spectrum, by frozen waves, found no imaginary mode at its own wavevectors.", "The remaining notes are on the crystal's structure and ground state.", "The crystal lies 27 meV per atom above another structure of this formula, one from the Materials Project in space group Fddd.", "At its size, the gap in r²SCAN is typically 20 to 40% too narrow, by our tests, and can be under half the real one."]}, "run_times": {"this_property": ["Drawing of randomly displaced supercells: 2 s on 4 vCPUs (AMD EPYC).", "r²SCAN single point, 138 runs: from 15 s (20 atoms, 12 k-points) to 36 s (30 atoms, 12 k-points) on 4 vCPUs (AMD EPYC), summing to 56 min.", "r²SCAN single point, 4 runs (30 atoms, 3×3×3 k-mesh): 16 to 23 s each on 16 vCPUs (AMD EPYC), summing to 73 s.", "r²SCAN DFPT permittivity and Born charges with their ground state (5 atoms, 128 k-points, 432-point k-mesh for the density and further k-points of its own for the field's response): 79 s on 4 vCPUs (AMD EPYC).", "phono3py and FourPhonon, phonon Boltzmann transport with three-phonon scattering and randomly sampled four-phonon processes, after a fit of force constants to given forces (5 atoms, 2,470 three-phonon q-points): 5.2 min on 16 vCPUs (AMD EPYC).", "Together these used 5.5 vCPU-hours."]}}